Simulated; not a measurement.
{"formula": "NpSb2O6", "space_group": "C2/m", "property": "magnetic ground state among collinear orders", "method": {"name": "r²SCAN+rVV10", "program": "dft", "known_error": "On compounds of Ce, Yb and the actinides in our tests, it told rightly whether a magnet has a net moment or is an antiferromagnet in 29 of 41, and gave moments to 30 of 43 that have no magnetic order."}, "notes": ["The moments are spins alone, and a site's is that within a sphere whose radius is about 0.4 of its atom's shortest bond.", "A label such as O1 counts that element's sites, in the structure's order.", "The values with spin–orbit coupling rest on a further run, with no atom moved and the spins started along c. All the others leave it out. A small change in an actinide's spin doesn't show that the coupling matters little.", "A partly filled 5f shell has several states in r²SCAN, and a calculation can end in one that is up to 0.1 eV per atom above the lowest, with another gap and another ranking of the magnetic orders.", "The moments on neptunium are the spins alone, without the orbital moment, which opposes the spin and is usually as large or larger. The real moments on neptunium, and their order, may be quite different, or they may vanish.", "r²SCAN puts the filled 5f levels of neptunium too high and the empty ones too low, so the real gap may be much wider than r²SCAN's, as it was by 1.5 to 2 eV in our tests of three dioxides.", "With spin–orbit coupling a gap in r²SCAN+rVV10 is usually too narrow, so it needn't be nearer the real one than the gap without."], "caution": "Some of these results are doubtful; see the notes after them.", "values": {"magnetic_order": "antiferromagnetic", "kind_of_order_is_decided_in_this_method": false, "net_moment_μB_per_formula_unit": 0.0, "site_moments_μB": {"Np": [0.83, -0.83], "O1": [0.04, -0.04]}, "with_spin_orbit": {"sizes_of_spin_moments_μB": {"Np": 0.77}}, "without_it_on_the_same_k_points": {"sizes_of_spin_moments_μB": {"Np": 0.83}}, "list_of_orders": [{"order": "the ground state's order (spins opposed in all of the Np–Np pairs at 3.95 Å, none at 5.05 Å and half at 7.10 Å)", "energy_meV_per_magnetic_atom": -0.4}, {"order": "spins opposed in all of the Np–Np pairs at 3.95 Å, all at 5.05 Å and half at 7.10 Å", "energy_meV_per_magnetic_atom": -0.2}, {"order": "spins opposed in none of the Np–Np pairs at 3.95 Å, none at 5.05 Å and all at 7.10 Å", "energy_meV_per_magnetic_atom": 0.0}, {"order": "parallel spins", "energy_meV_per_magnetic_atom": 0}]}, "structure": {"cell": {"a": 13.648, "b": 3.953, "c": 5.055, "beta": 104.21}, "sites": [["Np", "2a", 0, 0, 0], ["Sb", "4i", 0.3092, 0, 0.2633], ["O", "4i", 0.0815, 0, 0.3368], ["O", "4i", 0.1971, 0, 0.9032], ["O", "4i", 0.4308, 0, 0.123]], "relaxed_in": "r²SCAN+rVV10", "starting_structure": "a guess, made by putting other elements into another crystal's structure, and relaxing or resizing it with learned potentials"}, "ground_state": {"method": "r²SCAN+rVV10", "program": "dft", "energy_above_hull_meV_per_atom": 123}, "notes_on_the_results": {"notes": ["By their coarse meshes of k-points, the list's energies can be several meV off.", "The lowest orders that were compared lie within 1 meV per magnetic atom of each other, so in this method the crystal would order only below about 10 K, if at all, unless other pairs of spins couple more strongly.", "The magnetic order is undecided, since the lowest states are too close to rank with confidence. One of them has a net moment of 1.0 μB per formula unit, and the values are for another. Spins are opposed in all of the Np–Np pairs at 3.95 Å and in none at 5.05 Å. The spins form alternating (110) layers, 3.8 Å apart.", "This is the lowest state found from seven collinear starts. The list's distances and energies, per Np, are from rougher runs with fewer k-points, on the structure relaxed from parallel spins. With the full k-points, and relaxed only where that promised a gain, this state lies 0.4 meV per Np below parallel spins. Relaxing this order promised next to no gain, so its structure is the one to which the parallel start relaxed. The gap depends on the order: in r²SCAN+rVV10 and on the same k-points, another state, with a net moment of 1.0 μB per formula unit, has a gap that is 0.22 eV narrower. The list leaves out further states, from +0.1 up."]}}